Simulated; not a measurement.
{"material": "amorphous Ge₅Se₉₅", "nominal_atomic_percent": {"Ge": 5.0, "Se": 95.0}, "how_its_cells_were_made": "A learned potential (a NEP) cooled 6 melts of about 100 atoms (starting temperature 1200 K) at 0.7 K/ps, under 0.3 GPa, and another, PET-MAD, annealed them. VASP, in r²SCAN+rVV10 without spin, then relaxed each glass's atoms and volume at 0 K. The melts were cooled under a load, which was chosen to bring six trial glasses near their measured densities. So fast a quench leaves more disorder than a real glass has, and the composition may really crystallise or unmix.", "cell": "Number 1 of 6. One cell's values scatter about the glass's.", "atoms_in_the_cell": {"Ge": 5, "Se": 95}, "structure": {"method": "A learned potential's quench, last relaxed in r²SCAN+rVV10 by our DFT code.", "cubic_cell_side_angstrom": 14.638, "positions_angstrom": {"Ge": [[1.38, 8.75, 2.2], [3.42, 7.87, 0.06], [9.01, 8.07, 4.24], [3.3, 10.02, 9.63], [1.0, 14.49, 2.78]], "Se": [[9.9, 5.32, 10.6], [4.28, 13.98, 1.86], [9.33, 10.75, 1.69], [9.75, 5.21, 12.87], [1.79, 5.95, 5.22], [5.62, 8.8, 14.63], [7.15, 14.0, 13.98], [6.93, 10.87, 7.2], [13.16, 11.39, 8.06], [8.21, 3.87, 6.29], [12.66, 2.31, 11.64], [0.14, 9.1, 11.38], [12.53, 12.77, 3.72], [9.94, 12.78, 7.05], [4.31, 6.48, 9.87], [11.38, 10.6, 0.56], [6.64, 8.2, 4.02], [3.42, 5.89, 13.35], [13.83, 11.16, 11.81], [8.28, 6.69, 1.18], [6.36, 11.95, 9.31], [11.73, 6.78, 5.83], [3.44, 10.59, 11.93], [13.84, 1.86, 7.86], [3.07, 7.09, 2.28], [2.28, 3.69, 5.1], [5.31, 6.16, 11.99], [8.8, 2.03, 3.69], [1.5, 9.29, 14.52], [13.89, 3.59, 13.2], [4.8, 1.95, 8.94], [9.61, 7.6, 6.5], [1.86, 10.76, 3.42], [9.97, 6.41, 2.79], [13.36, 8.02, 6.94], [14.29, 0.84, 10.86], [8.44, 8.49, 11.92], [2.62, 1.76, 11.97], [3.6, 10.02, 4.77], [11.07, 1.66, 3.87], [6.2, 0.74, 12.29], [10.92, 11.32, 8.66], [8.0, 3.58, 13.05], [8.29, 7.09, 10.08], [14.29, 1.6, 3.69], [11.41, 8.57, 14.02], [14.16, 12.78, 1.99], [13.59, 5.39, 8.83], [0.67, 5.69, 10.48], [0.83, 12.51, 13.04], [5.11, 8.51, 9.03], [6.9, 4.91, 7.97], [9.04, 14.07, 10.67], [0.74, 13.62, 6.11], [8.26, 11.8, 10.67], [10.33, 1.66, 8.54], [10.36, 3.6, 7.21], [7.81, 0.8, 5.45], [3.42, 3.4, 3.08], [6.08, 12.24, 5.47], [7.87, 13.26, 4.4], [10.65, 13.94, 14.14], [5.8, 1.13, 2.05], [1.12, 9.18, 9.22], [4.56, 2.21, 13.19], [13.83, 2.7, 1.67], [13.4, 10.22, 6.04], [13.89, 5.75, 12.31], [2.34, 8.94, 6.49], [3.44, 6.91, 6.69], [2.97, 3.0, 9.97], [3.46, 12.0, 8.28], [6.57, 5.23, 1.77], [2.32, 0.18, 0.82], [14.43, 4.06, 7.14], [10.84, 14.1, 2.91], [6.66, 3.21, 9.57], [2.82, 13.5, 10.01], [6.57, 11.77, 13.66], [2.5, 13.91, 4.54], [4.35, 12.77, 11.66], [11.03, 13.73, 11.8], [9.86, 10.27, 3.94], [13.85, 6.31, 1.14], [8.69, 2.5, 0.37], [5.16, 10.93, 0.86], [13.93, 7.83, 2.91], [5.3, 2.21, 4.05], [0.72, 4.54, 1.51], [10.81, 1.59, 14.57], [11.37, 14.61, 7.21], [1.2, 0.63, 7.72], [14.12, 14.36, 13.05], [10.7, 9.24, 11.9], [6.2, 5.93, 4.06]]}}, "density": {"method": "The volume that VASP's r²SCAN+rVV10 gave after the learned potential's quench.", "known_error": "It was about 4% under the measured density in 32 chalcogenide glasses and films.", "g_per_cm3": 4.16}, "thermal_conductivity": {"method": "Calculated by the harmonic theory of Allen and Feldman, in r²SCAN+rVV10 without spin, by our plane-wave PAW DFT code. That relaxed the cell's atoms again at its volume, to 0.003 eV/Å, and found its force constants by perturbation theory, at 300 eV and Γ. They were interpolated to 4×4×4 wavevectors, with the long-ranged forces of the Born charges. A mode's diffusivity sums its couplings to the others by the heat flux, and we gave that sum's delta function a Gaussian's standard deviation of 0.34 meV, which is four spacings of the lower half of the modes. The modes have Bose–Einstein statistics, and the structure is frozen at every temperature. Anharmonicity, the long free paths of sound waves, any electrons' heat and a film's interfaces are left out.", "known_error": "It usually reads low, and it failed its check on changes. For about 35 chalcogenide glasses and films at room temperature, it gave a median of about 0.75 of the measured value, and 0.6 to 1.15 for eight in ten. Most bulk selenides read about 0.7, as did Ge₂Sb₂Te₅, the best-measured film, while one laboratory's films and two Te-rich glasses mostly read high. It followed the changes among bulk Ge–Ga–Se glasses, but among like tellurides it did worse than assuming none. Other temperatures are unchecked, and many such glasses soften or crystallise below 600 K.", "at_300_k_w_per_m_k": 0.126, "along_x_y_and_z_at_300_k_w_per_m_k": [0.111, 0.137, 0.13], "by_temperature_w_per_m_k": {"100 K": 0.117, "150 K": 0.122, "200 K": 0.125, "250 K": 0.126, "300 K": 0.126, "400 K": 0.127, "500 K": 0.127, "600 K": 0.127}}, "dielectric_response": {"method": "Perturbation theory in r²SCAN+rVV10 by our DFT code, on one shifted k-point, with the ions' part from the harmonic modes at Γ. One soft mode can dominate that part in a cell.", "known_error": "These weren't checked against measurements, and defect levels in a quenched cell's gap can inflate them. In 99 chalcogenide cells the electronic constant was a median 6% above that of a method in VASP, and the static one 9%.", "electronic_dielectric_constant": 6.9, "static_dielectric_constant": 8.49, "mean_born_charges_e": {"Ge": 2.34, "Se": -0.12}}, "run_times": ["r²SCAN+rVV10 relaxation, perturbation theory with a field and Allen–Feldman sums in our DFT code (100 atoms): 1,235 s on 16 vCPUs (AMD EPYC)."]}